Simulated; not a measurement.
{"material": "amorphous Al₆₁Nb₂₂Hf₁₇ oxide", "family": "amorphous high-κ oxides", "design": {"base": "Al", "second": "Nb", "second_percent": 22, "third": "Hf", "third_percent": 17, "fourth": null, "fourth_percent": 0, "nitrogen": 0}, "nominal_atomic_percent": {"Al": 21.75, "Hf": 6.06, "Nb": 7.84, "O": 64.35}, "method": "One cell of this glass, which learned potentials quenched from the melt and DFT then relaxed. One cell's values scatter about the glass's. Springs kept the hot anions from pairing. So fast a quench leaves more disorder than a real glass has, and the composition may really crystallise or unmix. VASP then calculated the cells in r²SCAN+rVV10 at one k-point, without spin. A cell counts as relaxed if no force is over 0.15 eV/Å. A learned potential proposes how the ions follow a strain or a field, and directions in which it slides are pinned. That can leave one cell's modulus a fifth too high. The moduli are Voigt's averages, an upper bound. Neighbours are counted within 1.32 times the cation's usual distance to its three nearest anions, and their means are over the cations. The mean bond length averages each kind of bond's median. The formation energy is from the elements' crystals and molecules, whose runs had their own cutoff and k-meshes, with no correction. The electrons' responses are plain r²SCAN's. The spectrum is of independent electrons on a finer mesh, with the empty bands raised by HSE06's shift. Tauc's line is fitted where α is 30,000 to 200,000 per cm, and no gap is given where it ends well below the cells' lowest transitions. The index is at 633 nm, from ε∞ in a finite field, with that spectrum's dispersion.", "check_against_measurements": {"summary": "Against measurements on dense films and bulk glasses of oxides and oxynitrides, this method's mean error, and its root-mean-square error in a change, were: density 1% low and 5% (45 cases); Young's modulus 18% low and 21% (29 cases); index 1% high and 3% (34 cases); dielectric constant κ 3% low and 37% (76 cases); Tauc gap 13% low and 23% (31 cases, and 1 with no value). Over amorphous materials of all sorts, they were 1% high and 2% for 50 bond lengths, and 1% high and 13% for 53 coordination numbers. No formation energy or thermal conductivity was compared.", "properties": {"density": {"bar": "met", "least_change_taken_as_resolved": "12%"}, "Young's modulus": {"bar": "missed, with an error in a change of 21% (23% among films), against a bar of 11% and 64% for predicting no change", "least_change_taken_as_resolved": "26%"}, "refractive index": {"bar": "missed, with an error in a change of 4.1% among films, against a bar of 3.5% and 19% for predicting no change", "least_change_taken_as_resolved": "7%"}, "dielectric constant κ": {"bar": "missed, with an error in a change of 37% (45% among films), against a bar of 15% and 90% for predicting no change", "least_change_taken_as_resolved": "57%"}, "Tauc gap": {"bar": "missed, with an error in a change of 23%, against a bar of 9% and 39% for predicting no change", "least_change_taken_as_resolved": "26%"}, "mean bond length": {"bar": "missed, with an error in a change of 2.7% among films, against a bar of 2% and 22% for predicting no change", "least_change_taken_as_resolved": "4%"}, "mean coordination number": {"bar": "missed, with an error in a change of 13% (15% among films), against a bar of 10% and 69% for predicting no change", "least_change_taken_as_resolved": "17%"}}}, "atoms_in_the_cell": {"Al": 22, "Hf": 6, "Nb": 8, "O": 65}, "density_g_per_cm3": 4.975, "youngs_modulus_gpa": 147.003, "mean_coordination": 5.194, "mean_bond_length_angstrom": 1.919, "formation_energy_ev_per_atom": -3.206, "static_dielectric_constant": 13.758, "refractive_index": 1.935, "tauc_gap_ev": 4.347, "bulk_modulus_gpa": 125.327, "shear_modulus_gpa": 56.344, "electronic_dielectric_constant": 3.625, "hse06_gap_between_levels_at_gamma_ev": 3.957, "failures": [], "structure_from_the_learned_potential": {"cubic_cell_side_angstrom": 10.491, "positions_angstrom": {"Al": [[9.195, 7.793, 2.518], [9.26, 4.948, 7.886], [0.753, 7.071, 4.223], [6.121, 1.868, 10.329], [2.409, 8.434, 8.419], [4.891, 6.448, 8.524], [6.918, 4.641, 9.336], [8.22, 9.976, 0.842], [2.091, 0.744, 7.343], [7.364, 7.174, 10.379], [8.671, 2.723, 0.701], [0.369, 3.033, 5.664], [5.858, 9.295, 9.303], [2.591, 5.053, 4.406], [8.462, 1.696, 3.987], [7.124, 2.542, 7.126], [10.199, 7.922, 6.914], [1.964, 5.904, 7.336], [9.83, 5.808, 0.125], [8.76, 5.723, 5.124], [3.469, 0.126, 9.919], [2.713, 1.648, 4.838]], "Hf": [[4.229, 3.06, 7.794], [4.606, 9.84, 6.656], [0.281, 10.385, 4.39], [3.643, 8.858, 3.48], [3.133, 2.579, 1.629], [1.163, 9.693, 1.182]], "Nb": [[2.343, 6.433, 1.7], [5.773, 2.415, 4.326], [5.612, 6.52, 5.283], [5.229, 5.203, 1.898], [10.337, 3.763, 2.914], [6.836, 9.718, 4.008], [0.968, 3.153, 9.108], [9.496, 0.391, 8.802]], "O": [[2.421, 4.195, 7.863], [1.174, 1.213, 5.852], [2.045, 3.447, 0.048], [7.755, 1.092, 0.401], [2.722, 0.679, 1.027], [3.3, 4.64, 2.651], [1.906, 9.529, 9.754], [9.621, 9.374, 7.758], [1.266, 2.795, 2.45], [0.31, 8.485, 5.331], [7.461, 8.977, 10.143], [6.531, 5.664, 0.63], [8.845, 7.061, 0.982], [7.08, 5.429, 4.975], [7.267, 3.336, 10.392], [9.627, 4.4, 1.194], [5.754, 7.479, 9.603], [9.809, 4.348, 4.749], [0.981, 5.468, 3.051], [5.449, 3.087, 6.184], [8.095, 9.174, 2.389], [3.95, 2.074, 3.601], [0.97, 6.527, 0.506], [5.406, 9.419, 2.81], [5.29, 6.603, 3.027], [8.703, 10.464, 4.524], [2.492, 10.376, 4.106], [9.864, 9.98, 0.131], [7.58, 2.423, 5.35], [5.248, 0.265, 10.304], [3.594, 1.343, 6.411], [10.155, 2.057, 4.346], [3.818, 5.949, 0.659], [8.284, 1.338, 7.865], [2.426, 9.562, 7.026], [4.08, 9.293, 8.749], [5.826, 6.737, 7.06], [6.98, 8.124, 4.83], [1.483, 5.947, 5.619], [10.367, 3.578, 7.241], [2.035, 3.384, 4.981], [7.715, 4.088, 7.777], [4.855, 2.885, 0.749], [0.653, 1.203, 8.299], [9.966, 2.318, 10.029], [5.932, 3.857, 3.162], [6.83, 1.281, 3.219], [0.297, 0.359, 2.508], [0.971, 7.32, 7.958], [3.273, 6.844, 8.106], [9.374, 6.798, 3.924], [8.774, 2.611, 2.464], [2.581, 7.074, 3.688], [5.866, 2.16, 8.511], [5.681, 0.325, 5.171], [4.412, 8.332, 5.3], [3.039, 1.561, 8.787], [2.819, 8.377, 1.609], [0.03, 4.891, 9.204], [9.287, 6.343, 6.715], [6.25, 9.725, 7.635], [5.199, 4.727, 8.753], [4.142, 5.366, 5.26], [0.406, 8.305, 2.675], [8.293, 5.934, 9.344]]}}, "structure_relaxed_by_dft": {"cubic_cell_side_angstrom": 10.479, "positions_angstrom": {"Al": [[9.193, 7.792, 2.519], [9.242, 4.957, 7.877], [0.755, 7.065, 4.212], [6.121, 1.857, 10.32], [2.397, 8.418, 8.405], [4.872, 6.436, 8.53], [6.909, 4.635, 9.329], [8.217, 9.963, 0.84], [2.094, 0.74, 7.335], [7.353, 7.169, 10.371], [8.662, 2.726, 0.706], [0.364, 3.038, 5.658], [5.849, 9.279, 9.296], [2.583, 5.057, 4.388], [8.457, 1.687, 3.978], [7.114, 2.536, 7.117], [10.18, 7.928, 6.909], [1.959, 5.892, 7.315], [9.817, 5.813, 0.135], [8.742, 5.722, 5.118], [3.466, 0.119, 9.912], [2.705, 1.654, 4.832]], "Hf": [[4.229, 3.046, 7.795], [4.594, 9.826, 6.654], [0.285, 10.38, 4.392], [3.649, 8.842, 3.468], [3.133, 2.577, 1.634], [1.165, 9.678, 1.18]], "Nb": [[2.342, 6.431, 1.685], [5.764, 2.406, 4.331], [5.594, 6.51, 5.289], [5.229, 5.207, 1.91], [10.331, 3.759, 2.916], [6.835, 9.704, 4.004], [0.963, 3.168, 9.1], [9.5, 0.419, 8.809]], "O": [[2.42, 4.183, 7.843], [1.173, 1.216, 5.848], [2.053, 3.448, 0.047], [7.76, 1.087, 0.386], [2.718, 0.674, 1.029], [3.299, 4.634, 2.643], [1.893, 9.521, 9.734], [9.641, 9.393, 7.754], [1.259, 2.772, 2.43], [0.305, 8.481, 5.322], [7.453, 8.968, 10.131], [6.533, 5.663, 0.644], [8.832, 7.063, 0.987], [7.063, 5.417, 4.979], [7.259, 3.335, 10.386], [9.616, 4.396, 1.196], [5.737, 7.469, 9.606], [9.786, 4.342, 4.748], [0.988, 5.462, 3.036], [5.451, 3.081, 6.178], [8.096, 9.173, 2.392], [3.942, 2.07, 3.602], [0.966, 6.533, 0.491], [5.41, 9.405, 2.792], [5.255, 6.617, 3.045], [8.689, 10.448, 4.532], [2.492, 10.366, 4.087], [9.856, 9.955, 0.129], [7.574, 2.413, 5.343], [5.246, 0.253, 10.294], [3.589, 1.349, 6.4], [10.147, 2.054, 4.337], [3.822, 5.935, 0.647], [8.296, 1.354, 7.85], [2.425, 9.544, 7.009], [4.071, 9.273, 8.738], [5.814, 6.729, 7.069], [6.974, 8.11, 4.833], [1.469, 5.944, 5.603], [10.35, 3.592, 7.232], [2.015, 3.387, 4.951], [7.707, 4.084, 7.77], [4.853, 2.861, 0.742], [0.668, 1.236, 8.28], [9.965, 2.305, 10.037], [5.916, 3.856, 3.157], [6.83, 1.279, 3.215], [0.266, 0.339, 2.502], [0.961, 7.307, 7.946], [3.26, 6.83, 8.09], [9.368, 6.783, 3.913], [8.762, 2.606, 2.463], [2.584, 7.053, 3.677], [5.871, 2.147, 8.502], [5.66, 0.325, 5.16], [4.403, 8.317, 5.291], [3.053, 1.545, 8.773], [2.828, 8.37, 1.602], [0.031, 4.891, 9.201], [9.261, 6.354, 6.707], [6.244, 9.706, 7.625], [5.193, 4.718, 8.751], [4.12, 5.359, 5.267], [0.425, 8.276, 2.666], [8.289, 5.927, 9.338]]}}, "run_times": ["melt and quench on the learned potential PET-MAD-S 1.6 (with VASP's single points, to correct its pressure), 6 runs (101 atoms): 3,807 to 4,363 s each on 4 vCPUs (Intel Xeon).", "r²SCAN+rVV10 relaxation in VASP, 6 runs (101 atoms): 318 to 617 s each on 16 vCPUs (AMD EPYC, Intel Xeon).", "r²SCAN response to a field in VASP, 4 runs (101 atoms): 1,730 to 1,880 s each on 16 vCPUs (AMD EPYC).", "r²SCAN+rVV10 force constants in VASP, 4 runs (101 atoms): 677 to 873 s each on 16 vCPUs (AMD EPYC, Intel Xeon).", "r²SCAN+rVV10 elastic constants in VASP, 6 runs (101 atoms): 851 to 1,179 s each on 16 vCPUs (AMD EPYC, Intel Xeon).", "HSE06 levels in VASP, 4 runs (101 atoms): 129 to 220 s each on 16 vCPUs (AMD EPYC, Intel Xeon).", "r²SCAN optical spectrum in VASP, 4 runs (101 atoms): 590 to 790 s each on 16 vCPUs (AMD EPYC)."]}